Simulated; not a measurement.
{"formula": "BaIn(BO3)F2", "space_group": "P6_3/m", "property": "vacancy", "of": {"defect": "In vacancy", "charge": 0}, "method": {"name": "r²SCAN supercell, relaxed in a fixed cell", "program": "dft", "known_error": "In 25 pure metals the vacancy's energy was 0.3 eV from the measured one on average and up to 1.1 eV off, and five vacancies other than O's in compounds with a gap were 0.2 to 1.1 eV too low; no alloy or metallic compound was checked, and of magnetic compounds only two oxides, whose O vacancies were 0.3 and 0.9 eV too high."}, "notes": ["Only the neutral defect was calculated, though in a crystal with a gap a charged one may cost less.", "The remaining notes are on the crystal's structure and ground state.", "The gap in r²SCAN is typically 20 to 30% too narrow, by our tests."], "structure": {"cell": {"a": 5.022, "c": 9.76}, "sites": [["Ba", "2b", 0, 0, 0], ["In", "2c", "1/3", "2/3", 0.25], ["B", "2d", "2/3", "1/3", 0.25], ["O", "6h", 0.3673, 0.0962, 0.25], ["F", "4f", "1/3", "2/3", 0.0336]], "relaxed_in": "r²SCAN", "starting_structure": "a calculated one from the Open Quantum Materials Database"}, "values": {"formation_energy_with_its_atom_put_in_its_element_eV": null, "element_as": null, "change_of_net_moment_muB": null}, "ground_state": {"method": "r²SCAN", "program": "dft", "energy_above_hull_meV_per_atom": 66, "magnetic_order": "none"}, "notes_on_the_results": {"notes": ["Its energy isn't settled. Of the 32 atoms over 5.0 Å away, it moves 1 by more than the 0.5 Å that is allowed. The largest such move is In's 0.51 Å, so the supercell may be too small for it, or the crystal unstable. In a supercell of 64 atoms that repeats every 10.0 Å, the calculation gave 8.58 eV for the vacancy, against tetragonal In (space group I4/mmm). The cell's net moment changed by 1.00 μB. A lone vacancy's energy in this crystal may be very different, so nothing here counts as a value. A learned potential (PET-OMat) gave DFT its first guess. Four further starting structures for DFT had a new bond between two of the vacancy's anions, or one anion moved into the empty site. One of the first kind gave the lowest form."]}, "run_times": {"this_property": ["The learned potential PET-OMat, relaxations of a supercell with a vacancy (63 atoms, 1 defect position): 2.0 min on 16 vCPUs (AMD EPYC).", "r²SCAN relaxation in a fixed cell, 17 runs (8 k-points): from 22 s (63 atoms, 9 steps) to 2.6 min (63 atoms, spin-polarised, 16 steps) on 16 vCPUs, summing to 22 min.", "r²SCAN single point, 21 runs (63 atoms, spin-polarised): from 14 s to 67 s (both of those: 8 k-points) on 16 vCPUs, summing to 12 min.", "r²SCAN single point, 2 runs (16 atoms): 13 s (32 k-points) and 17 s (64 k-points) on 4 vCPUs (Intel Xeon).", "Together these used 9.7 vCPU-hours.", "Its runs, timed or not, include those on the perfect crystal, but not any shared ones behind its element's energy."]}}